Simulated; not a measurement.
{"step": "SiBr3CH3* → SiBr2CH3* + Br*", "face": "ScSi(010)", "about": "Part of a network of reactions for the thermal atomic layer deposition of ScSi on itself. The slab was cut from the crystal at rev-vdW-DF2's lattice (a = 3.975, b = 9.870, c = 3.658 Å), and is 7.6 Å thick, with its lowest 50% of atoms held and Sc and Si outermost. In rev-vdW-DF2 it had the lowest surface energy of 26 endings of 9 low-index faces that aren't polar, each in its smallest cell, at chemical potentials midway between those of the film's equilibria with its two neighbouring solids. In rev-vdW-DF2's tests of this slab with Cl, CO and an adatom, a finer k-mesh than the energies' moved an energy of adsorption by up to 0.01 eV (0.6%), a wider cell (where the site was the same) by 0.007 eV (0.3%), and more held layers by 0.02 eV (1.1%), where the percentages are of those energies' mean size. Its low work function can bring the program's warning of density in the vacuum, but 7.5 Å more vacuum moved the energies of HN(CH₃)₂, CH₃ and Br by at most 0.001 eV (0.1% of their binding).", "method": "Plane-wave PAW DFT in our DFT code. rev-vdW-DF2 made the structures and vibrations, from starts that learned potentials proposed, and r²SCAN+rVV10, optB88-vdW and RPBE are single points on those structures. optB88-vdW is close kin to rev-vdW-DF2, so their agreement shows little, and RPBE has no dispersion, so it binds large fragments too weakly. A star marks what is adsorbed. Each fragment is alone in its cell on a clean face, where a film that grows is crowded and rough. Energies are electronic, with no zero-point energy unless they say so. The slab is Sc32Si32, with its lowest 32 atoms held, in a cell of 1.16 nm² by 27.5 Å, with a dipole correction. Its k-mesh is 2×2 shifted for structures and 3×3 for energies, which are extrapolated from a Gaussian smearing of 0.2 eV. Each energy had a search for lower electronic states. rev-vdW-DF2's also tested for a magnet, and the other methods have spin only where it found one. Wavenumbers are with the slab held still, so by the reduced mass the stretch of a bond to one of its atoms is too low, by up to about half where that atom is much the lighter. Reactants and products are each at their lowest found, and apart, from runs that aren't among those timed here. For a metal complex that any cycle doses, a whole silane, H2, O2, O3 and N2O, that is only among the forms in which it lands from the gas. Free molecules and solids were relaxed in rev-vdW-DF2 too, in cells and meshes of their own, and each method has one cutoff for them and the slab. Atoms count as bonded within 1.22 times the sum of their covalent radii plus 0.1 Å, and hollows of different stacking aren't told apart.", "search": "The learned potential PET-MAD began 18 scans and 40 guesses with the bonds half made, and refined the lowest. Another learned potential climbed from 32 copies of the lowest tops. DFT tried 2 of the lowest paths, and a lower one may exist. Moves between sites and conformers are taken to be faster than the step. One calculator jumped between all these structures, which is the likely cause of any warning on its trajectory's energy.", "known_errors": ["Against 15 barriers of small molecules on Ru, Rh, Ir and NiAl, derived from measurements (three are those of functionals that match molecular beams, one of them RPBE), the mean absolute error was 0.41 eV (46% of the mean size) in rev-vdW-DF2, 0.50 (55%) in r²SCAN+rVV10, 0.35 (39%) in optB88-vdW and 0.16 (18%) in RPBE. On average rev-vdW-DF2 put the 7 from the gas 0.56 eV (77%) too low, the 5 splittings on the surface 0.29 eV (31%) too low and the 3 recombinations 0.28 eV (22%) too high. In rev-vdW-DF2, 29 differences between them of over 0.2 eV (0.87 on average) were 58% off, and 86% had the right sign. So rev-vdW-DF2 missed our pass mark (0.2 eV and 25%, with differences under 50% off and 85% right in sign). RPBE met it. Trends between faces are barely tested. No measured case had a halogen, a precursor or a large ligand, or was on Mo or a silicide.", "A random 162 steps were searched again on PET-MAD alone, about three times as hard and from another seed. In rev-vdW-DF2 its top was over 0.1 eV lower (about 14% of a typical barrier) in 24, and that much higher in 11. Only 10 of the lower ones were converged saddles that lead to the products, and those were at most 0.5 eV lower.", "As a test of the program alone, VASP made r²SCAN+rVV10 single points on the same structures for 1099 steps of smaller fragments without spin. Its barriers differed from our DFT code's by a mean 0.004 eV (0.6% of their mean size), and by at most 0.03."], "outcome": "On the lowest proposed path DFT found no saddle, and its start relaxed straight to the products. The top is no stationary point: DFT relaxed it with its reacting coordinates held where PET-MAD's path was highest, and with springs on any other bond within the adsorbate that was about to part. Its distances from the slab were held too, as a first relaxation slid away from that point or was otherwise unsound.", "in_rev-vdW-DF2": {"apart": {"Br*": "Br to 2 Sc", "SiBr2CH3*": "C to 1 Sc; H to 1 Sc; Si to 2 Sc; Br to 2 Sc"}, "along_the_path": {"top": {"eV_against_the_top_on_the_structures_mesh": 0.0, "parting_Si5–Br8_Å": 2.39, "bonded": "Br to 1 Sc (×2)"}, "after": {"eV_against_the_top_on_the_structures_mesh": -4.06, "parting_Si5–Br8_Å": 6.05, "bonded": "C to 1 Sc; Si to 4 Sc and 1 Si; Br to 2 Sc (×3)"}}, "at_the_top": {"bonds_to_the_slab_Å": {"Br6–Sc(s)": [2.86], "Br8–Sc(s)": [2.86]}, "own_bonds_Å": {"C1–H2": 1.1, "C1–H3": 1.1, "C1–H4": 1.1, "C1–Si5": 1.87, "Si5–Br6": 2.29, "Si5–Br7": 2.24, "Si5–Br8": 2.39}, "bader_charge_e": -0.49, "bader_charges_e": {"C1": -0.73, "H2": 0.04, "H3": 0.04, "H4": 0.01, "Si5": 2.13, "Br6": -0.7, "Br7": -0.65, "Br8": -0.64}, "work_function_eV": {"clean": 2.93, "with_it": 3.37}, "d_band_centre_of_the_bonded_atoms_when_clean_eV": 1.38, "largest_move_of_a_slab_atom_Å": 0.07, "wavenumbers_cm-1": "22i 13 21 26 39 45 60 87 90 140 145 192 208 355 414 679 754 769 1210 1388 1394 2918 3006 3035", "structure_Å": "C1 0.00 0.00 3.95; H2 -0.34 -0.91 4.46; H3 0.89 0.40 4.46; H4 0.25 -0.24 2.90; Si5 -1.37 1.27 3.95; Br6 -0.59 3.15 2.91; Br7 -1.94 1.81 6.05; Br8 -3.25 0.21 2.91; Sc(s) -0.57 3.00 0.05; Sc(s) -3.05 0.31 0.07"}}, "notes": ["SiBr3CH3* has no energy, as it relaxed to SiCH3* + 3 Br*.", "Past the top further bonds part, to give SiCH3* + 3 Br*, so the path doesn't end at the equation's products, and any backward rate follows only from detailed balance."], "doubts": ["Some of these results are doubtful; see the notes after them."], "notes_on_the_results": {"doubts": ["On PET-MAD the molecule broke as it landed in 20 of 112 tries, so it probably also has a faster way to split than this one."]}, "run_times": ["a search for a fragment's poses with the learned potential PET-MAD (72 atoms): 803 s on 16 vCPUs (Intel Xeon).", "a search for a step's saddles with the learned potential PET-MAD (72 atoms): 1,143 s on 16 vCPUs (AMD EPYC).", "rev-vdW-DF2 search for a saddle and its ends in our DFT code, with the learned potential PET-MAD choosing the steps (72 atoms): 1,373 s on 16 vCPUs (AMD EPYC).", "rev-vdW-DF2 relaxation of a slab in our DFT code (64 atoms): 66 s on 16 vCPUs (Intel Xeon).", "rev-vdW-DF2 single point on a slab in our DFT code, with a search for lower electronic states, 3 runs (64 to 72 atoms): 44 to 457 s each on 16 vCPUs (Intel Xeon).", "r²SCAN+rVV10 single point on a slab in our DFT code, with a search for lower electronic states, 2 runs (64 to 72 atoms): 137 to 309 s each on 16 vCPUs (AMD EPYC, Intel Xeon).", "optB88-vdW single point on a slab in our DFT code, with a search for lower electronic states, 2 runs (64 to 72 atoms): 57 to 68 s each on 16 vCPUs (Intel Xeon).", "RPBE single point on a slab in our DFT code, with a search for lower electronic states, 2 runs (64 to 72 atoms): 28 to 38 s each on 16 vCPUs (AMD EPYC).", "searches for saddles and their ends with a learned potential, and not DFT (72 atoms): 12 s on one shared H100.", "rev-vdW-DF2 relaxation of a held top in our DFT code, with the learned potential PET-MAD choosing the steps (72 atoms): 68 s on 16 vCPUs (AMD EPYC).", "rev-vdW-DF2 force constants of an adsorbate by finite differences in our DFT code, 2 runs (72 atoms): 287 to 457 s each on 16 vCPUs (AMD EPYC)."]}